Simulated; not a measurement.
{"material": "amorphous SiO₂/largely crystalline HfO₂ with an oxide layer of 50% Ba and 50% Sc", "family": "dipole layers between amorphous silica and largely crystalline hafnia", "design": {"dopant": "Sc", "codopant": "Ba", "share": 50}, "added_cations_1e14_per_cm2": {"Ba": 3.63, "Sc": 3.63}, "method": "Learned potentials made this structure. NEP89 quenched the two films, and PET-MAD relaxed them, and then, with every mass set to 25 u, melted the middle of the stack at 5000 K, held it at 3200 K for 4.5 ps, cooled it to 1400 K in 9 ps and then to 100 K, and relaxed it. r²SCAN at 500 eV (PAW, Γ point, dipole correction) then relaxed it for up to 12 steps, towards 0.12 eV/Å. Atoms tagged 0 stayed where the potentials put them, and those tagged 2 moved as one body. The undoped stacks' and crystalline oxides' values were calculated beforehand in the DFT code, with the same PAW files. A threshold shift is the vacuum step of a blank, which is the same stack with a layer of HfO₂, less this stack's.", "check_against_measurements": "This method missed its check: for six elements, differences between mean shifts were 0.32 V off, where 0.25 was allowed and predicting no change gives 0.44. That supports a large change's direction, and not its size. The other quantities are unchecked. No measured shift was compared for Ba. Measured with Sc alone, in other stacks: −0.05 V for a whole film of its oxide, with fixed charge taken out (Adachi et al., ECS Transactions 11(4), 157, 2007).", "limits": "There is no silicon channel, gate metal or fixed charge, and the layer was put at the interface by hand. The potentials have no explicit long-range electrostatics. PET-MAD's energies favour large dipoles more than r²SCAN's do, so it probably exaggerates differences between layers. The slab's free faces can set its gap. The melt's height is fixed by an assumed volume for each oxide, which the added thickness mostly repeats.", "note": "This is one small glass. Its step scatters from glass to glass by 0.6 to 1.2 V, depending on the layer, so only the mean of many is a prediction. A state's shares are as the DFT code divides it among the atoms, and another division would give other shares.", "zero_of_the_shifts": "The blank only adds HfO₂ to HfO₂, which should shift nothing, yet its vacuum step lies 0.26 ± 0.05 V from that of the stack with no layer, for an unknown cause. So the zero of these shifts is unsure by about that much, and those from the blank were mostly more negative than the measured ones.", "threshold_shift_of_all_cells_V": {"mean": -0.88, "standard_error": 0.081, "cells": 128, "mean_from_the_stack_with_no_layer": -0.615}, "r2SCAN": {"vacuum_step_hafnia_less_silica_eV": -2.206, "slab_gap_eV": 3.481, "highest_filled_state_shares": {"Si": 0.02, "O": 0.94, "Hf": 0.0, "Ba": 0.0, "Sc": 0.03}, "lowest_empty_state_shares": {"Si": 0.0, "O": 0.4, "Hf": 0.6, "Ba": 0.0, "Sc": 0.0}, "threshold_shift_V": 0.726, "largest_force_left_eV_per_angstrom": 0.059, "dopants": {"Ba": {"effective_coordination_number": 6.42, "oxygen_bond_angstrom": 2.775, "share_of_its_oxygens_on_Si": 0.39, "share_of_its_oxygens_on_Hf": 0.61}, "Sc": {"effective_coordination_number": 4.75, "oxygen_bond_angstrom": 2.053, "share_of_its_oxygens_on_Si": 0.33, "share_of_its_oxygens_on_Hf": 0.67}}, "Si_O_Si_bridges": 44, "oxygens_on_one_Si": 8, "O_O_bonds": 0}, "structure_from_the_learned_potentials": {"cell_angstrom": [10.5, 10.5, 29.0], "elements": "Si O Si O O O O O O Si O O Si O O O Si O O O Si O O O Si O O O O O Si O Si Si Si Si Si Si O O O O O Si Si O O O Si O O Si O Si Si O O Si O Si O O O O Si O O O O O Si O O Hf O O O O O O O O Hf Hf O Hf O O Hf O O O O O O O O O Hf Hf Hf Hf Hf Hf Hf O Hf O O O O O Hf Hf Hf Hf O O O Hf O O O Hf O O O Hf O O O O O Hf Hf O O O O Hf O Hf O O Ba O Sc Sc Ba O O Ba Sc Ba Sc O O O O O O O", "tags": "001010011000010001111111000001010000111000110110110101100110010001101110211221221112112121212112221212111221111211212211222211222212122112121221111111111111111111", "positions_angstrom": [[4.132, 8.754, 5.87], [2.688, 8.373, 5.168], [9.327, 10.259, 13.194], [7.721, 10.191, 6.231], [7.984, 10.138, 14.116], [3.812, 10.216, 6.478], [1.936, 1.716, 5.988], [3.834, 3.441, 9.835], [4.592, 9.189, 11.856], [5.612, 3.394, 6.582], [0.353, 2.418, 8.078], [10.269, 0.332, 6.584], [8.254, 7.881, 8.405], [9.233, 2.865, 10.247], [8.756, 3.938, 7.84], [3.432, 5.638, 8.288], [9.342, 2.672, 8.671], [1.891, 2.169, 10.791], [2.919, 7.003, 12.082], [6.181, 3.259, 10.892], [4.112, 7.794, 11.273], [5.842, 5.461, 9.564], [8.057, 3.018, 12.681], [1.496, 6.261, 9.97], [0.407, 1.832, 6.54], [3.043, 1.366, 8.257], [9.001, 9.326, 8.388], [4.945, 4.82, 6.158], [0.233, 7.231, 5.489], [9.673, 8.781, 12.604], [9.237, 6.753, 5.928], [3.571, 7.846, 9.734], [8.638, 3.799, 6.213], [2.546, 6.866, 8.913], [3.883, 5.871, 6.733], [1.753, 7.31, 6.015], [1.672, 6.048, 11.576], [6.79, 3.952, 12.242], [4.158, 0.93, 10.645], [9.83, 2.774, 5.712], [2.514, 5.866, 5.838], [5.71, 3.415, 8.186], [0.065, 2.978, 12.483], [1.684, 2.993, 12.198], [7.04, 8.724, 6.012], [5.818, 4.246, 13.455], [0.853, 7.706, 14.307], [8.46, 1.379, 8.193], [5.367, 3.908, 9.652], [9.177, 0.772, 11.923], [4.424, 7.41, 6.758], [10.105, 7.367, 13.33], [5.634, 8.903, 5.208], [6.716, 6.331, 10.606], [9.238, 2.372, 11.782], [9.16, 6.843, 7.551], [8.917, 5.226, 5.5], [3.206, 1.937, 9.82], [7.783, 7.304, 9.85], [3.354, 1.25, 6.689], [6.888, 8.104, 7.533], [2.103, 4.548, 11.975], [7.098, 3.296, 5.916], [4.581, 2.198, 6.177], [8.854, 0.055, 7.343], [2.261, 2.55, 13.65], [5.279, 0.876, 13.139], [1.863, 7.658, 7.635], [7.463, 5.381, 11.688], [5.549, 7.034, 11.491], [4.174, 0.237, 12.141], [8.114, 7.74, 5.265], [9.172, 1.591, 23.778], [7.076, 1.601, 18.072], [0.339, 3.29, 18.021], [6.363, 1.589, 23.828], [9.172, 5.094, 23.776], [10.485, 8.575, 19.986], [1.433, 3.34, 22.016], [3.928, 8.59, 23.779], [7.955, 8.636, 20.153], [0.032, 5.133, 19.757], [1.452, 8.552, 18.532], [10.467, 10.338, 23.405], [8.22, 3.382, 18.011], [4.1, 3.488, 19.697], [3.923, 1.596, 23.774], [5.273, 5.327, 19.518], [7.8, 1.591, 22.305], [3.154, 1.584, 20.049], [3.964, 6.839, 21.819], [6.534, 1.606, 16.169], [9.178, 8.592, 23.778], [2.752, 6.786, 18.171], [1.516, 5.136, 16.222], [3.92, 5.094, 23.78], [6.362, 5.089, 23.829], [3.958, 3.347, 21.819], [6.84, 4.947, 18.24], [5.217, 6.84, 23.405], [4.094, 9.05, 16.564], [2.551, 5.092, 22.303], [9.49, 3.335, 19.668], [9.284, 6.846, 19.642], [3.983, 6.806, 19.719], [6.683, 3.341, 22.015], [10.47, 6.84, 23.4], [0.168, 6.988, 18.026], [5.713, 2.995, 18.672], [8.117, 1.62, 20.089], [0.192, 1.621, 19.881], [9.209, 3.339, 21.821], [1.443, 5.07, 18.234], [1.603, 1.601, 18.207], [7.8, 5.091, 22.304], [4.156, 10.243, 19.739], [9.212, 10.339, 21.821], [1.113, 5.091, 23.826], [8.295, 10.356, 18.031], [9.504, 10.408, 19.714], [1.112, 1.59, 23.832], [6.369, 8.592, 23.83], [6.686, 10.34, 22.013], [5.212, 3.341, 23.403], [4.947, 8.353, 18.8], [6.034, 5.069, 16.529], [6.688, 6.842, 22.018], [5.22, 10.339, 23.403], [1.436, 10.341, 22.016], [3.962, 10.337, 21.822], [5.868, 0.226, 18.98], [9.212, 6.842, 21.818], [2.764, 5.089, 20.16], [2.555, 8.592, 22.305], [2.549, 1.591, 22.306], [6.16, 9.109, 16.38], [1.909, 8.687, 16.529], [1.439, 6.842, 22.011], [7.786, 6.867, 18.175], [10.463, 3.339, 23.405], [0.442, 10.306, 18.179], [7.804, 8.591, 22.306], [1.119, 8.589, 23.828], [2.802, 8.593, 20.2], [6.378, 6.625, 14.438], [2.691, 0.101, 12.737], [6.886, 8.822, 18.365], [2.044, 0.593, 14.476], [10.396, 3.312, 15.281], [8.922, 6.826, 14.263], [3.04, 10.275, 18.132], [9.575, 8.925, 16.038], [6.164, 0.204, 14.808], [4.445, 3.239, 15.402], [2.107, 6.946, 15.562], [3.999, 0.055, 15.367], [10.499, 0.283, 14.222], [2.882, 3.432, 18.151], [8.053, 5.052, 20.153], [4.003, 7.452, 15.408], [0.223, 6.352, 12.21], [1.636, 1.625, 16.262]]}, "structure_after_r2SCAN": {"cell_angstrom": [10.5, 10.5, 29.0], "elements": "Si O Si O O O O O O Si O O Si O O O Si O O O Si O O O Si O O O O O Si O Si Si Si Si Si Si O O O O O Si Si O O O Si O O Si O Si Si O O Si O Si O O O O Si O O O O O Si O O Hf O O O O O O O O Hf Hf O Hf O O Hf O O O O O O O O O Hf Hf Hf Hf Hf Hf Hf O Hf O O O O O Hf Hf Hf Hf O O O Hf O O O Hf O O O Hf O O O O O Hf Hf O O O O Hf O Hf O O Ba O Sc Sc Ba O O Ba Sc Ba Sc O O O O O O O", "tags": "001010011000010001111111000001010000111000110110110101100110010001101110211221221112112121212112221212111221111211212211222211222212122112121221111111111111111111", "positions_angstrom": [[4.132, 8.754, 5.87], [2.688, 8.373, 5.168], [9.328, 10.323, 13.072], [7.721, 10.191, 6.231], [7.976, 10.22, 13.982], [3.812, 10.216, 6.478], [1.936, 1.716, 5.988], [3.843, 3.441, 9.844], [4.573, 9.202, 11.872], [5.612, 3.394, 6.582], [0.353, 2.418, 8.078], [10.269, 0.332, 6.584], [8.254, 7.881, 8.405], [9.219, 2.954, 10.229], [8.756, 3.938, 7.84], [3.432, 5.638, 8.288], [9.342, 2.672, 8.671], [1.873, 2.181, 10.748], [2.918, 7.028, 12.079], [6.198, 3.283, 10.89], [4.104, 7.821, 11.256], [5.836, 5.467, 9.553], [8.075, 3.075, 12.68], [1.472, 6.296, 9.96], [0.407, 1.832, 6.54], [3.043, 1.366, 8.257], [9.001, 9.326, 8.388], [4.945, 4.82, 6.158], [0.233, 7.231, 5.489], [9.621, 8.829, 12.476], [9.237, 6.753, 5.928], [3.566, 7.857, 9.724], [8.638, 3.799, 6.213], [2.546, 6.866, 8.913], [3.883, 5.871, 6.733], [1.753, 7.31, 6.015], [1.671, 6.083, 11.556], [6.804, 4.002, 12.225], [4.127, 0.905, 10.596], [9.83, 2.774, 5.712], [2.514, 5.866, 5.838], [5.71, 3.415, 8.186], [0.076, 3.031, 12.44], [1.691, 3.03, 12.133], [7.04, 8.724, 6.012], [5.828, 4.346, 13.417], [0.798, 7.907, 14.222], [8.46, 1.379, 8.193], [5.373, 3.911, 9.647], [9.181, 0.836, 11.808], [4.424, 7.41, 6.758], [10.086, 7.458, 13.254], [5.634, 8.903, 5.208], [6.71, 6.348, 10.577], [9.241, 2.437, 11.75], [9.16, 6.843, 7.551], [8.917, 5.226, 5.5], [3.197, 1.944, 9.797], [7.786, 7.319, 9.85], [3.354, 1.25, 6.689], [6.888, 8.104, 7.533], [2.11, 4.581, 11.905], [7.098, 3.296, 5.916], [4.581, 2.198, 6.177], [8.854, 0.055, 7.343], [2.294, 2.619, 13.569], [5.314, 0.957, 13.0], [1.863, 7.658, 7.635], [7.477, 5.421, 11.662], [5.543, 7.061, 11.456], [4.166, 0.265, 12.104], [8.114, 7.74, 5.265], [9.202, 1.99, 23.576], [7.097, 1.976, 17.883], [0.359, 3.678, 17.849], [6.393, 1.988, 23.626], [9.203, 5.492, 23.574], [10.504, 8.955, 19.784], [1.463, 3.739, 21.815], [3.958, 8.988, 23.577], [7.975, 9.025, 19.967], [0.046, 5.525, 19.566], [1.46, 8.958, 18.318], [10.497, 10.737, 23.203], [8.243, 3.757, 17.805], [4.121, 3.885, 19.489], [3.953, 1.995, 23.572], [5.274, 5.727, 19.293], [7.83, 1.99, 22.103], [3.171, 1.983, 19.862], [3.994, 7.238, 21.617], [6.579, 1.926, 15.997], [9.209, 8.991, 23.577], [2.773, 7.182, 17.937], [1.549, 5.477, 16.046], [3.95, 5.492, 23.578], [6.392, 5.488, 23.628], [3.988, 3.746, 21.617], [6.854, 5.316, 18.035], [5.247, 7.239, 23.203], [4.144, 9.376, 16.426], [2.582, 5.49, 22.101], [9.5, 3.724, 19.468], [9.306, 7.226, 19.442], [3.983, 7.193, 19.51], [6.713, 3.739, 21.814], [10.5, 7.239, 23.199], [0.195, 7.365, 17.826], [5.741, 3.374, 18.502], [8.13, 2.011, 19.899], [0.199, 2.005, 19.699], [9.239, 3.738, 21.62], [1.464, 5.439, 18.045], [1.606, 1.975, 18.034], [7.83, 5.49, 22.103], [4.159, 10.638, 19.542], [9.242, 10.738, 21.619], [1.143, 5.49, 23.624], [8.304, 10.728, 17.846], [9.512, 10.789, 19.515], [1.143, 1.988, 23.63], [6.399, 8.991, 23.629], [6.716, 10.738, 21.811], [5.242, 3.74, 23.201], [4.948, 8.745, 18.606], [6.003, 5.407, 16.363], [6.718, 7.24, 21.816], [5.25, 10.738, 23.201], [1.466, 10.74, 21.815], [3.993, 10.736, 21.62], [5.872, 0.604, 18.786], [9.243, 7.241, 21.617], [2.773, 5.49, 19.952], [2.585, 8.99, 22.103], [2.579, 1.99, 22.104], [6.208, 9.419, 16.226], [1.952, 9.103, 16.302], [1.469, 7.241, 21.809], [7.815, 7.248, 17.98], [10.493, 3.738, 23.203], [0.441, 10.689, 17.994], [7.834, 8.99, 22.104], [1.149, 8.988, 23.626], [2.805, 8.979, 19.996], [6.343, 6.847, 14.223], [2.705, 0.144, 12.752], [6.896, 9.204, 18.189], [2.006, 0.698, 14.455], [10.378, 3.696, 15.11], [8.918, 6.896, 14.197], [3.034, 10.664, 17.955], [9.47, 9.048, 15.903], [6.222, 0.457, 14.681], [4.356, 3.431, 15.293], [2.166, 7.288, 15.425], [4.06, 0.416, 15.297], [10.488, 0.336, 14.104], [2.913, 3.811, 17.946], [8.068, 5.439, 19.961], [4.051, 7.816, 15.231], [0.236, 6.376, 12.223], [1.605, 1.958, 16.111]]}, "run_times": ["melt and quench of 2 cells with the learned potential PET-MAD, 64 runs (162 atoms): 1,989 to 7,762 s each on 4 vCPUs (AMD EPYC, Intel Xeon).", "r²SCAN relaxation, 128 runs (162 atoms): 109 to 644 s each on 16 vCPUs (AMD EPYC, Intel Xeon).", "HSE06 single point, 4 runs (162 atoms): 524 to 730 s each on 16 vCPUs (AMD EPYC)."]}